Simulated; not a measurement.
{"formula": "YPdSb", "space_group": "F-43m", "property": "surface energy and band edges", "of": {"face": "(1 1 1)", "terminations": ["half a plane of Y, with Sb at 1.90 Å beneath it as cut", "half a plane of Y, with Pd at 0.95 Å beneath it as cut"]}, "method": {"name": "r²SCAN on a slab, with HSE06 for the band edges that are marked so", "program": "dft", "known_error": "In our tests on ten faces, ionisation energies were on average 0.4 eV off in HSE06 and 0.8 in r²SCAN, and up to 1.1 and 1.7 too low (MgO), and seven faces' affinities 0.3 and 0.4 eV off on average, and up to 0.9 and 1.2; the surface energy is untested."}, "notes": ["The band edges given are the crystal's own.", "The surface stress is rough: in our test on one face of a metal, it went from 0.8 to 1.9 N/m with the mesh and the thickness.", "The cut leaves half of one plane on each side, and a face that ends in a whole plane can have very different values.", "The cut breaks 16.0 Y–Sb (3.29 Å), 10.7 Y–Pd (2.85 Å) and 5.3 Pd–Sb (2.85 Å) bonds per nm², for the two new faces together.", "The slab's two sides differ, so its energy and stress are their means, and any pair of numbers is in the order of the terminations.", "The slab is bare and stoichiometric. A learned potential (PET-OMat) chose its cut and starting positions, from which r²SCAN relaxed it, with its middle held. A reconstruction may have been missed.", "The values leave out spin–orbit coupling."], "caution": "Some of these results are doubtful; see the notes after them.", "structure": {"cell": {"a": 6.575}, "sites": [["Y", "4a", 0, 0, 0], ["Pd", "4c", 0.25, 0.25, 0.25], ["Sb", "4b", 0.5, 0.5, 0.5]], "relaxed_in": "r²SCAN", "starting_structure": "a calculated one from the Materials Project", "slab": {"atoms": 36, "thickness_A": 22.8, "surface_cell": {"a": 4.65, "b": 8.05, "gamma": 90.0}}}, "values": {"mean_surface_energy_J_per_m2": 1.6, "ionisation_energy_eV": [2.07, 2.28], "electron_affinity_eV": [1.79, 1.99], "ionisation_energy_hse06_eV": [2.06, 2.14], "electron_affinity_hse06_eV": [1.62, 1.71], "work_function_eV": [2.0, 2.2], "mean_tensile_surface_stress_averaged_over_directions_N_per_m": 0.1, "outer_atoms_move_out_from_slab_middle_A": [{"Y": -0.38}, {"Y": -0.3}]}, "ground_state": {"method": "r²SCAN", "program": "dft", "energy_above_hull_meV_per_atom": 0, "magnetic_order": "none"}, "notes_on_the_results": {"notes": ["The slab has next to no gap, because its faces have states of their own or charge passes between them. Moments or a larger reconstruction could open a gap and lower the energy.", "HSE06 was run on a mesh that is coarse for a slab with no gap, so its band edges are less sure.", "Another cut of this face gives 1.59 J/m², as the mean of its two sides.", "The remaining notes are on the crystal's structure and ground state.", "Without spin–orbit coupling, a narrow gap in r²SCAN of a compound of Sb, Te, Hg or Tl can be too wide as well as too narrow."]}, "run_times": {"this_property": ["The learned potential PET-OMat, first guess at the structure, which DFT may not use (3 atoms): 8 s on 4 vCPUs (Intel Xeon).", "The learned potential PET-OMat, screening and relaxations of candidate slabs, 3 runs (at most 128 atoms): from 27 s (1 face) to 69 s (8 faces) on 16 vCPUs, summing to 2.2 min.", "r²SCAN single point, 14 runs: from 9 s (3 atoms, 441 k-points) to 1.8 min (6 atoms, 1,512 k-points) on 4 vCPUs (AMD EPYC), summing to 9.6 min.", "r²SCAN single point, 11 runs (cell with vacuum): from 19 s (18 atoms, 144 k-points) to 1.9 min (42 atoms, 81 k-points) on 16 vCPUs (AMD EPYC), summing to 10 min.", "r²SCAN single point, 5 runs: from 20 s (6 atoms, 275 k-points) to 93 s (3 atoms, 3,024 k-points) on 4 vCPUs (Intel Xeon), summing to 5.0 min.", "r²SCAN relaxation in a fixed cell, 2 runs (15 atoms, cell with vacuum): 33 s (25 k-points, 4 steps) and 60 s (64 k-points, 3 steps) on 4 vCPUs (Intel Xeon 6975P-C).", "r²SCAN relaxation in a fixed cell (30 atoms, 16 k-points, cell with vacuum, 4 steps): 36 s on 16 vCPUs (AMD EPYC).", "r²SCAN relaxation in a fixed cell, 11 runs (cell with vacuum): from 12 s (12 atoms, 64 k-points, 4 steps) to 80 s (36 atoms, 40 k-points, 4 steps) on 16 vCPUs (AMD EPYC), summing to 7.0 min.", "r²SCAN relaxation in a fixed cell (12 atoms, 25 k-points, cell with vacuum, 5 steps): 26 s on 4 vCPUs (AMD EPYC).", "r²SCAN single point with band energies, 4 runs (cell with vacuum): from 50 s (21 atoms, 144 k-points, bands at 28 k-points) to 2.5 min (36 atoms, 84 k-points, bands at 22 k-points) on 16 vCPUs (AMD EPYC), summing to 6.9 min.", "r²SCAN single point with band energies, 2 runs (3 atoms, bands at 1 k-point): 5 s (6×6×6 k-mesh) and 9 s (7×7×7 k-mesh) on 4 vCPUs (AMD EPYC).", "HSE06 single point with band energies (3 atoms, 6×6×6 k-mesh, bands at 1 k-point): 13 s on 16 vCPUs (AMD EPYC).", "HSE06 single point, 5 runs (cell with vacuum): from 35 s (15 atoms, 25 k-points) to 3.2 min (30 atoms, 16 k-points) on 16 vCPUs (AMD EPYC), summing to 7.5 min.", "Together these used 10 vCPU-hours.", "These runs were for 5 cuts of its faces together."]}}